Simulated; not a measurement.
{"formula": "Sc4PtIn12", "space_group": "Im-3m", "property": "relaxed structure and formation energy", "method": {"name": "r²SCAN", "program": "dft", "known_error": "On alloys and other crystals with few anions or none in our tests, it missed measured formation enthalpies by 0.05 eV per atom and volumes by 1.5% on average. Its competing phases and elements may have used any of our builds. Put on one zero, their energies agreed within 0.13 meV per atom in nine of ten, but about one magnetic run in fifty ended in another state."}, "notes": ["A learned potential took the relaxation's first steps, and DFT finished it. No distortion of lower symmetry was looked for, except any that an order of spins or orbitals brings, so the crystal may be unstable against one.", "The values with spin–orbit coupling rest on a further run, with no atom moved. All the others leave it out.", "The hull is built from a list of measured and predicted phases of these elements, in the same method. Most of those were relaxed by a learned potential and then loosely by DFT, which in a few left the potential's cell as it was.", "In our tests the cohesive energies of 22 transition metals missed by 0.4 eV per atom on average, and a compound carries its elements' errors in proportion.", "The states at the Fermi level are averaged over about 0.1 eV.", "A label such as In1 counts that element's sites, in the structure's order.", "The formation energy is relative to hcp Sc (ferromagnetic in r²SCAN, unlike the real metal; the moments lower that metal by about 40 meV per Sc atom), fcc Pt and tetragonal In.", "Our list of phases has no other structure of this formula, so none was compared."], "values": {"formation_energy_eV_per_atom": -0.374, "energy_above_hull_meV_per_atom": 97, "cohesive_energy_eV_per_atom": 3.35, "band_gap_eV": 0.0, "states_at_fermi_level_per_eV_per_atom": 0.29, "unenhanced_sommerfeld_coefficient_mJ_per_K2_per_mol_of_atoms": 0.67, "density_g_per_cm3": 7.51, "volume_Å3_per_atom": 22.8, "magnetic_order": "none", "formation_energy_with_spin_orbit_eV_per_atom": -0.374, "band_gap_with_spin_orbit_eV": 0.0, "states_at_fermi_level_with_spin_orbit_per_eV_per_atom": 0.28, "dimensions_of_bonding": 3, "is_polar": false, "nearest_neighbours_Å": {"Pt–In": 2.62, "In–In": 3.03, "Sc–In": 3.25}, "neighbours": {"Sc": "12 In (6 at 3.25 and 6 at 3.26 Å) [cuboctahedron]", "Pt": "6 In at 2.62 Å [octahedron]", "In1": "8 In (4 at 3.03 and 4 at 3.25 Å) and 4 Sc at 3.25 Å [cuboctahedron]", "In2": "1 Pt at 2.62 Å, 4 In at 3.03 Å and 4 Sc at 3.26 Å"}, "shortest_distances_of_other_pairs_Å": {"Sc–Pt": 3.98}, "lowest_mixture_of_other_formulas": [{"formula": "ScIn3", "space_group": "Pm-3m", "share_of_atoms": 0.8, "formation_energy_eV_per_atom": -0.396, "structure_is_from": "the Materials Project"}, {"formula": "PtIn2", "space_group": "Fm-3m", "share_of_atoms": 0.106, "formation_energy_eV_per_atom": -0.608, "structure_is_from": "the Materials Project"}, {"formula": "Sc3Pt2In3", "space_group": "P-62m", "share_of_atoms": 0.094, "formation_energy_eV_per_atom": -0.958, "structure_is_from": "OQMD"}], "energy_above_that_mixture_meV_per_atom": 97}, "structure": {"cell": {"a": 9.186}, "sites": [["Sc", "8c", 0.25, 0.25, 0.25], ["Pt", "2a", 0, 0, 0], ["In", "12d", 0.25, 0, 0.5], ["In", "12e", 0.2853, 0, 0]], "relaxed_in": "r²SCAN", "before_relaxation": {"source": "a guess, made by putting other elements into a known structure and scaling its cell", "space_group": "Im-3m", "cell": {"a": 9.113}, "sites": [["Sc", "8c", 0.25, 0.25, 0.25], ["Pt", "2a", 0, 0, 0], ["In", "12d", 0.25, 0, 0.5], ["In", "12e", 0.2856, 0, 0]]}}, "notes_on_the_results": {"notes": ["No lower state came from starting with parallel or opposed spins."]}, "run_times": {"relaxation_and_ground_state": ["The learned potential PET-MAD, first guess at the structure, which DFT may not use (17 atoms): 7 s on 4 vCPUs (AMD EPYC).", "r²SCAN single point, 6 runs (17 atoms): from 12 s (5×5×5 k-mesh, light settings) to 25 s (7×7×7 k-mesh) on 4 vCPUs (Intel Xeon), summing to 1.9 min.", "r²SCAN single point, 3 runs (spin-polarised, light settings): from 18 s (17 atoms, 5×5×5 k-mesh) to 40 s (34 atoms, 54 k-points) on 16 vCPUs (Intel Xeon), summing to 96 s.", "r²SCAN relaxation (17 atoms, 5×5×5 k-mesh, 4 steps): 10 s on 16 vCPUs (Intel Xeon).", "r²SCAN single point with band energies, 4 runs (17 atoms, 5×5×5 k-mesh): from 10 s (bands at 39 k-points) to 28 s (bands at 97 k-points) on 16 vCPUs (Intel Xeon), summing to 68 s.", "r²SCAN single point with density of states (17 atoms, 4×4×4 k-mesh, 8×8×8 k-mesh for the density of states): 9 s on 16 vCPUs (Intel Xeon).", "r²SCAN+SOC single point with density of states (17 atoms, 4×4×4 k-mesh, 8×8×8 k-mesh for the density of states): 39 s on 16 vCPUs (Intel Xeon).", "Together these used 67 vCPU-minutes."]}}